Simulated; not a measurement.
{"formula": "La2MgCu4Si3", "space_group": "P-4m2", "property": "optical response and colour of a metal", "method": {"name": "r²SCAN", "program": "dft", "known_error": "In our tests on 21 metals, its reflectance near 633 nm missed the measured one by 4 percentage points in the median, but by 19 to 28 in copper, TiN and AuAl₂, and in an earlier test by 38 in VN."}, "notes": ["The spectrum is that of independent particles, without local fields or spin–orbit coupling. The free electrons' damping isn't calculated, but taken as 0.1 eV. The transitions between bands are smeared by 0.1 eV, and their lifetimes, which would smooth peaks and dips, are left out.", "A reflectance is a flat surface's at normal incidence, and the colour is that of its mirror reflection in daylight. They and ε are means over polarisations. The film is free-standing and has that mean ε, and the sunlight is AM1.5G. The sphere is far smaller than the wavelength, and a value for a range is a mean over photon energy.", "r²SCAN puts the filled d bands of Cu too high, so any transitions from them begin too low, in a true metal by some tenths of an eV. r²SCAN misplaces the f levels of La, so the transitions from or to them are unreliable.", "The lowest plasmon is taken as the first energy at which ε₁ rises through zero with an ε₂ under 2, or under 5 if that zero is sharp. The strongest peak of energy loss can lie far higher. Over 8 eV ε₁ often grazes zero, so the plasmon can be many eV wide, and another zero could have counted. Its energy hasn't been tested against measurement."], "structure": {"cell": {"a": 4.181, "c": 10.187}, "sites": [["La", "2g", 0, 0.5, 0.2661], ["Mg", "1a", 0, 0, 0], ["Cu", "1c", 0.5, 0.5, 0.5], ["Cu", "1d", 0, 0, 0.5], ["Cu", "2g", 0, 0.5, 0.8594], ["Si", "1b", 0.5, 0.5, 0], ["Si", "2g", 0, 0.5, 0.6254]], "relaxed_in": "r²SCAN", "starting_structure": "a calculated one from the Alexandria database"}, "values": {"unscreened_plasma_energy_of_free_electrons_eV": 4.13, "least_unscreened_plasma_energy_over_polarisations_eV": 3.64, "polarisation_of_plasmon_and_onset": "across c", "lowest_plasmon_eV": 14.12, "interband_onset_eV": null, "reflectance_percent": {"450 nm": 48, "550 nm": 47, "633 nm": 45, "650 nm": 46}, "permittivity_at_633_nm": {"ε1": 2.4, "ε2": 14}, "interband_ε2": {"0.5 eV": 44, "0.75 eV": 38, "1 eV": 27, "1.25 eV": 19, "1.5 eV": 17, "2 eV": 14, "3 eV": 13, "5 eV": 8.2}, "colour_CIELAB": {"L*": 74, "a*": -1, "b*": -1, "C*": 2}, "sunlight_absorbed_by_an_opaque_piece_percent": 46, "daylight_through_a_10_nm_film_percent": 28, "width_of_hyperbolic_range_eV": 0.0, "absorption_of_a_small_sphere_in_water_um2_per_um3": {"400 to 700 nm": 16, "700 to 1350 nm": 7.3}, "mean_interband_ε2_from_800_to_2500_nm": 28}, "ground_state": {"method": "r²SCAN", "program": "dft", "energy_above_hull_meV_per_atom": 42, "magnetic_order": "none"}, "notes_on_the_results": {"notes": ["The free electrons' plasma energy is 4.13 eV (4.4 across c and 3.6 along c). The plasmon is given for light polarised across c, where the crystal conducts best. That polarisation's ε₁ first rises through zero at 1.41 eV, but with an ε₂ of 17 that is too damped to count as a plasmon. The lowest zero that is sharp, or has little loss, is the plasmon at 14.12 eV.", "For light polarised across c, the ε₂ of the transitions between bands is already over 1 at 0.3 eV, the lowest energy that is looked at, so no onset is given. A clear window, in which it stays under 1 just above the plasmon, is looked for only where the plasmon lies under 5 eV.", "The absorption of a small sphere of it in water has no strong, clear peak between 0.5 and 5 eV, but rises to 59 μm² per μm³ by 5 eV. The sphere's plasmon needs ε₁ near −3.5 and a small ε₂.", "From 1.42 eV to 1.92 eV, ε₁ is negative for one polarisation and positive for another, and that is the widest of several such stretches. But to count as hyperbolic it has to be larger in size than ε₂ in both, and no such range is 0.05 eV wide. Within that stretch it comes nearest at 1.66 eV, where ε is 2.5 + 16i across c and −2.8 + 16i along c."]}, "run_times": {"this_property": ["r²SCAN single point with independent-particle optics (10 atoms, 384 k-points, 192-point k-mesh for the optics, 139 bands, k·p interpolation between the k-points): 90 s on 4 vCPUs (AMD EPYC)."]}}